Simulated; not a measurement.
{"series": "Decomposition of MF4 in the gas", "what_changes": "the metal M", "about": "These values are gathered from the members' own records, and the series may have further members that aren't given here. A pair of members is compared in the methods that have both. The methods disagree on it if two put it in opposite orders, each by more than any stated margin, and it's otherwise too close to tell if one is within that margin. Signs are counted likewise. A percentage is null where the mean size is within the margin. Agreement between methods doesn't show that they're right.", "quantities": [{"quantity": "log10 of the forward rate per second of the first step of decomposition, or of a ceiling on it, at 300 °C", "methods_and_checks": ["Single points in Gaussian bases in the DFT code, on PBE0-D3(BJ) structures, for the single steps that a search with the learned potential OrbMol-v2 found likeliest. Saddles have transition-state theory's rates, and bonds that break without one a ceiling, from rejoining at every collision. The rates are for 10 Pa of the vapour in 100 Pa of N2, and are forward ones alone, so less is lost where the products rejoin. Surfaces, chains and routes of several steps aren't counted, and can be far faster. Against 5 measured rates of silanes' and aluminium alkyls' eliminations at high pressure, the rates were off by a mean factor of 18.1 in ωB97M-V, 19.8 in PBE0-D3(BJ) and 86.0 in r²SCAN-D4. As free-energy barriers, in ωB97M-V, 8 differences between them of over 0.2 eV (0.68 on average) were 29% off, and 100% had the right sign. So ωB97M-V missed our pass mark (tenfold, with differences under 50% off and 85% right in sign). No transition metal's rate was checked, nor the slowing at low pressure."], "members": [{"member": "TiF4", "note": "In ωB97M-V at 300 °C the fastest is TiF4 → TiF3 + F, which has only a ceiling. Each channel is weighted by the share of the formula units that are in its reactant.", "ωB97M-V": -32.2, "PBE0-D3(BJ)": -32.3, "r²SCAN-D4": -35.9, "ωB97M(2)": -33.2, "CCSD(T)": -33.1}, {"member": "ZrF4", "note": "In ωB97M-V at 300 °C the fastest is ZrF4 → ZrF3 + F, which has only a ceiling. Each channel is weighted by the share of the formula units that are in its reactant. Its own record has doubts.", "ωB97M-V": -41.9, "PBE0-D3(BJ)": -40.7, "r²SCAN-D4": -41.8, "ωB97M(2)": -41.6, "CCSD(T)": -41.8}, {"member": "NbF4", "note": "In ωB97M-V at 300 °C the fastest is NbF4 → NbF3 + F, which has only a ceiling. It's for single molecules, with no oligomer counted. Its own record has doubts.", "ωB97M-V": -33.2, "PBE0-D3(BJ)": -32.4, "r²SCAN-D4": -34.4, "ωB97M(2)": -33.1, "CCSD(T)": -32.9}, {"member": "MoF4", "note": "In ωB97M-V at 300 °C the fastest is MoF4 → MoF3 + F, which has only a ceiling. It's for single molecules, with no oligomer counted.", "ωB97M-V": -23.2, "PBE0-D3(BJ)": -22.8, "r²SCAN-D4": -25.0, "ωB97M(2)": -23.4, "CCSD(T)": -22.4}, {"member": "RuF4", "note": "In ωB97M-V at 300 °C the fastest is RuF4 → RuF3 + F, which has only a ceiling. It's for single molecules, with no oligomer counted.", "ωB97M-V": -13.8, "PBE0-D3(BJ)": -15.3, "r²SCAN-D4": -19.2, "ωB97M(2)": -14.9, "CCSD(T)": -15.1}, {"member": "RhF4", "note": "In ωB97M-V at 300 °C the fastest is RhF4 → RhF3 + F, which has only a ceiling. It's for single molecules, with no oligomer counted. Its own record has doubts.", "ωB97M-V": -8.1, "PBE0-D3(BJ)": -9.5, "r²SCAN-D4": -14.2, "ωB97M(2)": -9.4, "CCSD(T)": -8.6}, {"member": "HfF4", "note": "In ωB97M-V at 300 °C the fastest is HfF4 → HfF3 + F, which has only a ceiling. Each channel is weighted by the share of the formula units that are in its reactant. Its own record has doubts.", "ωB97M-V": -43.1, "PBE0-D3(BJ)": -41.6, "r²SCAN-D4": -42.9, "ωB97M(2)": -42.7, "CCSD(T)": -43.9}, {"member": "WF4", "note": "In ωB97M-V at 300 °C the fastest is WF4 → WF3 + F, which has only a ceiling. It's for single molecules, with no oligomer counted. Its own record has doubts.", "ωB97M-V": -30.3, "PBE0-D3(BJ)": -27.9, "r²SCAN-D4": -30.8, "ωB97M(2)": -31.1, "CCSD(T)": -30.7}, {"member": "IrF4", "note": "In ωB97M-V at 300 °C the fastest is IrF4 → IrF3 + F, which has only a ceiling. It's for single molecules, with no oligomer counted. Its own record has doubts.", "ωB97M-V": -17.9, "PBE0-D3(BJ)": -18.7, "r²SCAN-D4": -22.1, "ωB97M(2)": -18.2, "CCSD(T)": -18.0}, {"member": "PtF4", "note": "In ωB97M-V at 300 °C the fastest is PtF4 → PtF3 + F, which has only a ceiling. It's for single molecules, with no oligomer counted. Its own record has doubts.", "ωB97M-V": -9.5, "PBE0-D3(BJ)": -11.0, "r²SCAN-D4": -15.0, "ωB97M(2)": -10.1, "CCSD(T)": -9.5}], "agreement": {"margin": 0.5, "all methods": {"on_each_member's_sign": {"agree": 10, "disagree": 0}, "on_each_pair's_order": {"agree": 44, "disagree": 1}}, "PBE0-D3(BJ) against ωB97M-V": {"on_each_member's_sign": {"agree": 10, "disagree": 0}, "on_each_pair's_order": {"agree": 44, "disagree": 0, "too_close_to_tell": 1}, "mean_difference": 0.1, "mean_absolute_difference_as_percent_of_the_mean_size": 4.6, "mean_absolute_difference_in_changes_between_members_as_percent_of_their_mean_size": 10.8}, "r²SCAN-D4 against ωB97M-V": {"on_each_member's_sign": {"agree": 10, "disagree": 0}, "on_each_pair's_order": {"agree": 44, "disagree": 1}, "mean_difference": -2.81, "mean_absolute_difference_as_percent_of_the_mean_size": 11.3, "mean_absolute_difference_in_changes_between_members_as_percent_of_their_mean_size": 19.1}, "ωB97M(2) against ωB97M-V": {"on_each_member's_sign": {"agree": 10, "disagree": 0}, "on_each_pair's_order": {"agree": 44, "disagree": 0, "too_close_to_tell": 1}, "mean_difference": -0.45, "mean_absolute_difference_as_percent_of_the_mean_size": 2.4, "mean_absolute_difference_in_changes_between_members_as_percent_of_their_mean_size": 4.7}, "CCSD(T) against ωB97M-V": {"on_each_member's_sign": {"agree": 10, "disagree": 0}, "on_each_pair's_order": {"agree": 44, "disagree": 0, "too_close_to_tell": 1}, "mean_difference": -0.28, "mean_absolute_difference_as_percent_of_the_mean_size": 2.1, "mean_absolute_difference_in_changes_between_members_as_percent_of_their_mean_size": 4.9}}}]}